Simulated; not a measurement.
{"formula": "C18H32CdN6O8", "space_group": "C2", "property": "point defect", "of": {"defect": "Cl on O's site", "site": ["O", "4c", 0.0747, 0.2885, 0.3106]}, "method": {"name": "DD-RSH-CAM supercell at one k-point, with the atoms held where r²SCAN+rVV10 left them after a search in PBEsol, and corrected for its size", "program": "VASP 6.6.1, with our DFT code for the band gap and the permittivities, and pydefect 0.10.1 for the correction", "known_error": "Seventeen donors' levels were 0.19 eV from measured ones on average, but the six deeper than 0.1 eV were 0.4 off and the worst 1.7."}, "notes": ["Charges from +1 to −1 were calculated, in a supercell of 130 atoms whose images lie 10.5 Å apart. There, at one mean-value k-point, away from Γ, VASP relaxed 13 defect structures with PBEsol, and then, with r²SCAN+rVV10, the best at each charge that the defect held. A relaxation stops, often at its first step in the second functional, once it is predicted to gain under 4 meV more in the first or 8 meV in the second, and that gain is counted. One that runs out of steps may have up to 50 meV left. The size correction (after Kumagai and Oba) uses a static permittivity of 3.1 to 3.9 by axis. Of three sites it is on the one that is lowest at a charge of +1, by 0.21 and 0.54 eV in PBEsol. Its other charges were started only there, and on another site its levels may differ. Of the four sites that O has, only three were calculated.", "Only the nearest neighbours are listed, so longer bonds may be left out.", "In our tests on nine oxides of Zn, Cd or main-group metals, DD-RSH-CAM's gap was always wider than the measured one, by 0.7 eV on average. So this gap may be too wide, and levels may lie nearer one edge or both than is given.", "The remaining notes are on the crystal's structure and ground state.", "The gap in r²SCAN+rVV10 is typically 20 to 30% too narrow, by our tests."], "caution": "Some of these results are doubtful; see the notes after them.", "structure": {"cell": {"a": 25.665, "b": 5.437, "c": 8.975, "beta": 107.25}, "sites": [["N", "4c", 0.045, 0, 0.9346], ["N", "4c", 0.1371, 0.5569, 0.5467], ["N", "4c", 0.154, 0.3014, 0.8255], ["H", "4c", 0.012, 0.1436, 0.6432], ["H", "4c", 0.0151, 0.8777, 0.8812], ["H", "4c", 0.0304, 0.8294, 0.6422], ["H", "4c", 0.0703, 0.0578, 0.5866], ["H", "4c", 0.0651, 0.9175, 0.0374], ["H", "4c", 0.0997, 0.854, 0.4088], ["H", "4c", 0.1123, 0.8956, 0.8612], ["H", "4c", 0.1278, 0.3761, 0.5488], ["H", "4c", 0.1485, 0.8117, 0.2111], ["H", "4c", 0.1674, 0.145, 0.7849], ["H", "4c", 0.1758, 0.6468, 0.9156], ["H", "4c", 0.1829, 0.5463, 0.307], ["H", "4c", 0.1952, 0.8384, 0.4007], ["H", "4c", 0.2334, 0.1347, 0.1544], ["H", "4c", 0.239, 0.9252, 0.0092], ["H", "4c", 0.2519, 0.3212, 0.7971], ["Cd", "2a", 0, 0.3339, 0], ["C", "4c", 0.0464, 0.0164, 0.6657], ["C", "4c", 0.0748, 0.5134, 0.2862], ["C", "4c", 0.0804, 0.0358, 0.8362], ["C", "4c", 0.1071, 0.2887, 0.8637], ["C", "4c", 0.1179, 0.6769, 0.3955], ["C", "4c", 0.1643, 0.7208, 0.3239], ["C", "4c", 0.1661, 0.6733, 0.6749], ["C", "4c", 0.1838, 0.5267, 0.8273], ["C", "4c", 0.2448, 0.4735, 0.8679], ["O", "4c", 0.0428, 0.6245, 0.1697], ["O", "4c", 0.0747, 0.2885, 0.3106], ["O", "4c", 0.0864, 0.4652, 0.9113], ["O", "4c", 0.1802, 0.8916, 0.6753]], "relaxed_in": "r²SCAN+rVV10", "starting_structure": "a measured one from the Crystallography Open Database"}, "values": {"host_band_gap_eV": 9.09, "stable_charges": [1, 0, -1], "transition_levels": [{"charges": "+1/0", "above_valence_band_eV": 4.95, "below_conduction_band_eV": 4.14}, {"charges": "0/-1", "above_valence_band_eV": 6.31, "below_conduction_band_eV": 2.78}]}, "ground_state": {"method": "r²SCAN+rVV10", "program": "our DFT code", "energy_above_hull_meV_per_atom": 110, "magnetic_order": "none"}, "notes_on_the_results": {"notes": ["VASP then ran DD-RSH-CAM on three of the defect's structures and on the perfect cell, with the atoms held. Those are the states that were stable in r²SCAN or might become so, and the hybrid hasn't tested any other charge. The valence-band top is the perfect cell's highest level, moved by r²SCAN's step from its k-point to the true top, and the gap of 9.1 eV is DD-RSH-CAM's by our DFT code. DD-RSH-CAM's share of exact exchange falls from 100% at short range to 42% at long range, which is the inverse of the crystal's electronic permittivity, and is half way between at 0.4 Å.", "As the Fermi level rises through the gap, the defect's charge goes from +1 to 0, then −1. (+1/0) lies 4.95 eV above the valence-band top and 4.14 eV below the conduction-band bottom. (0/−1) lies 6.31 eV above the valence-band top and 2.78 eV below the conduction-band bottom.", "Counting from the valence-band top, the study from r²SCAN+rVV10's energies, in HSE06's gap of 6.3 eV, has (+1/0) at 3.06 eV; (0/−1) at 4.42 eV. That puts (+1/0) 3.22 eV and (0/−1) 1.86 eV below HSE06's conduction-band bottom.", "At a charge of +1, it has 1 C at 1.77 Å, where O had 1 C at 1.24 Å, and lies 1.0 Å off the site. At a charge of 0, with one unpaired electron and 84% of the atoms' spin on one C and one O, it has 1 C at 1.98 Å, where O had 1 C at 1.24 Å, and lies 0.9 Å off the site. At a charge of −1, it has 4 H at 2.49 to 2.92 Å, 1 Cd at 2.76 Å and 1 C at 2.97 Å, where O had 1 C at 1.24 Å, 1 H at 2.54 Å and 1 Cd at 2.89 Å, and lies 1.5 Å off the site, and one C atom has moved 0.8 Å away from the defect's site.", "At a charge of −1, DD-RSH-CAM leaves a force of 1.5 eV/Å, net of any in the perfect cell, on an atom, so that state might gain up to some tenths of an eV by relaxing."]}, "run_times": {"this_property": ["Our DFT code, r²SCAN DFPT permittivity and Born charges with their ground state (65 atoms, 15 k-points, further k-points of its own for the field's response): 32 s on 16 vCPUs (Intel Xeon).", "Our DFT code, RPA@r²SCAN dielectric matrix at one q-point with its ground state (65 atoms, 3 k-points, 2,495 empty bands, 100 eV screening cutoff): 9.3 min on 16 vCPUs (Intel Xeon).", "Our DFT code, DD-RSH-CAM single point (65 atoms, 15 k-points): 4.5 min on 16 vCPUs (Intel Xeon).", "Our DFT code, DD-RSH-CAM's screened stand-in single point with band energies (65 atoms, 15 k-points, bands at 6 k-points): 9.7 min on 16 vCPUs (Intel Xeon).", "Our DFT code, r²SCAN single point, 2 runs (65 atoms): 12 s (15 k-points) and 27 s (80 k-points) on 16 vCPUs (AMD EPYC).", "Our DFT code, r²SCAN single point with band energies, 3 runs (65 atoms, 15 k-points): from 21 s (bands at 25 k-points) to 44 s (bands at 44 k-points) on 16 vCPUs (AMD EPYC), summing to 95 s.", "Our DFT code, HSE06 single point with band energies (65 atoms, 15 k-points, bands at 5 k-points): 6.6 min on 16 vCPUs (AMD EPYC).", "Our DFT code, r²SCAN single point with band energies (65 atoms, 36 k-points, bands at 4 k-points): 17 s on 16 vCPUs (AMD EPYC).", "Our DFT code, r²SCAN DFPT Γ-point phonons, permittivity and Born charges with their ground state (65 atoms, 15 k-points, further k-points of its own for the field's response): 3.5 min on 16 vCPUs (AMD EPYC).", "pydefect, finite-size charge corrections, 14 runs: 1 to 3 s each on 4 vCPUs (AMD EPYC), summing to 33 s.", "Its runs, timed or not, include those on the perfect crystal, and the semilocal search for the defect's structures."]}}